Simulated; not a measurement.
{"formula": "CsSm2CuSe4", "space_group": "Cmcm", "property": "lattice thermal conductivity", "of": {"temperature_K": 600}, "method": {"name": "the phonons' Boltzmann equation with three-phonon, four-phonon and isotope scattering, and wave-like tunnelling between branches, on forces from r²SCAN+rVV10", "program": "Our DFT code, phono3py 4.13 and FourPhonon 1.3, with our own scripts for the force constants", "known_error": "In our tests near 300 K, some in PBEsol, crystals that were too anharmonic for this method or had imaginary modes came out at 0.3 to 4 times the measured value."}, "notes": ["An element's sites are numbered in the order in which the structure lists them.", "Wavevectors q are in the reciprocal axes of the conventional cell.", "Our tests of these vibrations against measurement had no crystal with a partly filled 4f shell in the core.", "The remaining notes are on the crystal's structure and ground state.", "Sm is calculated as trivalent, with its 4f electrons held in the core, so their moment and levels are left out. Its PAW file is pslibrary's, regenerated with an added f projector that was set by agreement with VASP.", "Sm's empty 4f level may really lie below the conduction band, and narrow the gap.", "r²SCAN+rVV10 puts Cu's and Ag's filled d levels too high, so such a compound's gap is typically 0.6 to 1.1 eV too narrow, and can close."], "caution": "Some of these results are doubtful; see the notes after them.", "structure": {"cell": {"a": 4.189, "b": 14.672, "c": 14.51}, "sites": [["Cs", "4c", 0, 0.1064, 0.25], ["Sm", "8f", 0, 0.3656, 0.0615], ["Cu", "4c", 0, 0.8341, 0.25], ["Se", "4a", 0, 0, 0], ["Se", "4c", 0, 0.4219, 0.25], ["Se", "8f", 0, 0.2599, 0.6099]], "relaxed_in": "r²SCAN+rVV10", "starting_structure": "a measured one from the Crystallography Open Database"}, "values": {"conductivity_W_per_m_K": null}, "ground_state": {"method": "r²SCAN+rVV10", "program": "our DFT code", "energy_above_hull_meV_per_atom": 0, "magnetic_order_without_4f_moments": "none"}, "notes_on_the_results": {"notes": ["The conductivity isn't settled, since in displacements as large as thermal motion's at 600 K the cubic forces are 30.4% of the harmonic ones, and we trust force constants of the lattice at rest only up to 30%. Its phonons' widths are on average 5.5% of their frequencies. The fitted force constants give no imaginary phonon.", "The solution itself came to 1.09 W/(m K), as a mean over directions. That and the figures below may be far off, and count as no values. In our tests, crystals that were too anharmonic mostly came out at 0.4 to 0.9 times their measured conductivities, but CuI at 4 times. The force constants were fitted to the forces in 86 randomly displaced supercells, with Born charges found by perturbation theory in our DFT code with r²SCAN.", "By direction, the solution came to 1.49 W/(m K) along a, 0.87 along b and 0.92 along c.", "The heat capacity is 1.47 MJ/(m³ K). In displacements as large as classical thermal motion's, the cubic forces are 30% of the harmonic ones. The strongest bonds set that figure, which says little of a loosely held atom. Over all the modes, most of which carry little heat, the phonons' widths are on average 5.5% of their frequencies, and would be 3.3% without four-phonon scattering. Four-phonon collisions make 16% of the scattering of those that carry the heat.", "Half of the heat is carried by phonons below 34 cm⁻¹, and nine tenths below 76, in a spectrum that reaches 213. Half is carried by free paths of over 16 nm, in modes that hold 1.0% of the heat capacity. Half is carried by phonons that are faster than 1.8 km/s, and half by those that live longer than 8.2 ps. These medians follow whichever modes still carry the heat, so more scattering can raise them.", "By frequency, in steps of 20 cm⁻¹ from zero, the shares of the heat are 22, 37, 24, 8, 4 and 2%, with 3% above 120. By branch, counted from the lowest at each wavevector, the first 6 carry 24, 21, 21, 5, 7 and 3%, and the other 42 together 19%.", "These are the 8 modes with the largest shares of the heat on this mesh of 750 wavevectors, each with its number of equivalent wavevectors, its frequency, speed and lifetime, and their joint share: branch 3 at q = (0, 1/5, 0), ×2, 16 cm⁻¹, 3.5 km/s, 61 ps, 3.4%; branch 3 at q = (1/15, 0, 0), ×2, 21 cm⁻¹, 3.9 km/s, 26 ps, 2.2%; branch 3 at q = (0, 0, 1/5), ×2, 17 cm⁻¹, 3.7 km/s, 30 ps, 1.9%; branch 3 at q = (0, 1/5, 1/5), ×4, 23 cm⁻¹, 3.5 km/s, 19 ps, 1.9%; branch 2 at q = (1/15, 1/5, 0), ×4, 14 cm⁻¹, 1.9 km/s, 55 ps, 1.9%; branch 3 at q = (1/15, 1/5, 1/5), ×8, 31 cm⁻¹, 3.4 km/s, 9.6 ps, 1.7%; branch 3 at q = (1/15, 0, 1/5), ×4, 26 cm⁻¹, 3.5 km/s, 15 ps, 1.7%; branch 1 at q = (1/15, 1/5, 1/5), ×8, 16 cm⁻¹, 2.0 km/s, 27 ps, 1.6%. The modes nearest Γ also stand for the longer waves that the mesh misses, so their shares, and those of the lowest frequencies, depend on the mesh. The four-phonon rates are sampled at random, so the lifetime and share of a mode that is scattered mostly that way can be far off.", "It would be 19% higher without four-phonon scattering, the same with one isotope of each element, and 1% lower by relaxation times, which treat every collision as resisting the flow. Tunnelling between modes gives 17% of it, or 0.19 W/(m K), which is left out of the shares of the heat above. Our own correction for the longest sound waves, which phono3py's mesh samples poorly, gives 9% of the conductivity. In grains of 100 nm, whose walls scatter every phonon, it is 0.90 W/(m K), or 83% as much. That includes 0.19 W/(m K) of tunnelling, which was calculated again with the walls' scattering added to the modes' widths. Of the heat in those grains, tunnelling aside, half is carried below 40 cm⁻¹ and nine tenths below 82, and the lowest three branches carry 58%. With tunnelling, the conductivity within such a grain is 1.26 W/(m K) along a, 0.68 along b and 0.75 along c. Tunnelling isn't calculated again for the mean values without four-phonon scattering and with one isotope of each element, but is held at 0.19 W/(m K).", "By the fitted force constants, the lowest optical mode at Γ is 34 cm⁻¹, with 45% of its kinetic energy on Sm, 39% on Se (21% on Se3 and 15% on Se1) and 13% on Cs; and the lowest mode of the waves that double the cell, at q = (0, 0, 1/2), is 21 cm⁻¹, moving the atoms mostly along b, with 40% of its kinetic energy on Sm, 39% on Se (19% on Se3 and 11% on Se1) and 14% on Cs. Under 40 cm⁻¹ the fit can be off by tens of cm⁻¹, and can hide a weak instability. A mode can be low because its atoms are heavy, so these shares needn't show which atom is held most loosely.", "At 600 K its phonons are strongly damped. Heat then also shifts their frequencies, which is left out, and can change the value by a third or more. The 4f levels of Sm, which scatter phonons and hold heat in a real crystal, are left out.", "A separate calculation of its harmonic spectrum, by frozen waves, found no imaginary mode at its own wavevectors."]}, "run_times": {"this_property": ["Drawing of randomly displaced supercells: 2 s on 4 vCPUs (AMD EPYC).", "Our DFT code, r²SCAN+rVV10 single point, 90 runs: from 13 s (48 atoms, 4 k-points) to 78 s (80 atoms, 12 k-points) on 16 vCPUs (AMD EPYC), summing to 50 min.", "Our DFT code, r²SCAN DFPT permittivity and Born charges with their ground state (16 atoms, 80 k-points, 384-point k-mesh for the field's response in a reduced basis): 14 min on 16 vCPUs (AMD EPYC).", "phono3py and FourPhonon, phonon Boltzmann transport with three-phonon scattering and randomly sampled four-phonon processes, after a fit of force constants to given forces (16 atoms, 750 three-phonon q-points): 4.9 min on 16 vCPUs (Intel Xeon).", "Together these used 18 vCPU-hours."]}}